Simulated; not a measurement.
{"formula": "FeNi3", "space_group": "Pm-3m", "property": "dilute substitutional solute", "of": {"solute": "V"}, "method": {"name": "r²SCAN supercell, relaxed in a fixed cell and corrected for its strain", "program": "dft", "known_error": "In pure non-magnetic metals, plain r²SCAN missed 22 measured heats of solution by 0.13 eV on average and up to 0.5, 32 changes of volume by 0.6 Å³ and up to 3.8, with transition metals' the worst, and 18 bindings with a vacancy by 0.07 eV and up to 0.2, and all three heats at saturation were 0.3 to 0.7 eV too high; no compound was checked; no magnet was checked in this functional."}, "notes": ["Those differ slightly, which adds to the error of any difference between the runs, and can by itself fail a check.", "One atom of V took the place of one of Fe or Ni in a ferromagnetic supercell of 64 atoms that repeats every 9.9 Å, and the atoms were relaxed in the fixed cell. Each of two unlike sites was calculated.", "No site between the atoms was calculated. Each relaxation kept its starting symmetry, so a lower form with less would have been missed. Zero-point motion and the entropy of vibrations are left out.", "The remaining notes are on the crystal's structure and ground state.", "r²SCAN can give a metal moments that are too large, or that the real one lacks, and can choose the wrong order."], "values": {"replaces": "Fe", "heat_of_solution_from_its_element_eV": -0.49, "chemical_potential_of_the_replaced_atom_for_that_heat_from_its_element_eV": -0.51, "heat_of_solution_at_saturation_eV": 0.39, "change_of_volume_Å3_per_solute_atom": 0.4, "solute_moment_μB": 0.2}, "structure": {"cell": {"a": 3.514}, "sites": [["Fe", "1a", 0, 0, 0], ["Ni", "3c", 0, 0.5, 0.5]], "relaxed_in": "r²SCAN", "starting_structure": "a measured one from the Crystallography Open Database"}, "ground_state": {"method": "r²SCAN", "program": "dft", "energy_above_hull_meV_per_atom": 0, "magnetic_order": "ferromagnetic"}, "notes_on_the_results": {"notes": ["Its heat of solution on Fe is −0.49 eV, counted from bcc V (space group Im-3m), so dissolving it gives off heat. That is for the growth of the host that favours the solute most, with a chemical potential, counted from the element at 0 K, of −0.51 eV for Fe, in equilibrium with solid FeNi₈ from Alexandria. It would be 0.04 eV on Ni, in the growth that favours each. At saturation the heat on Fe is 0.39 eV, with chemical potentials, counted from the elements at 0 K, of −0.88 eV for V and −0.51 eV for Fe, in equilibrium with solid VNi₃ from the Materials Project. The higher that is, the less dissolves.", "Relaxing moves the nearest atoms: 12 Ni by under 0.01 Å on average. By the cell's stress and the host's bulk modulus, each atom of V would swell the crystal by 0.4 Å³, or 4% of a mean atom's volume. The V has a moment of 0.20 μB, along the host's. It changes the crystal's net moment by −4.46 μB."]}, "run_times": {"this_property": ["Choice of a supercell: 2 s on 16 vCPUs (Intel Xeon).", "r²SCAN single point, 3 runs (4 atoms, 3,456 k-points, spin-polarised): 9 to 12 s each on 4 vCPUs (AMD EPYC), summing to 31 s.", "r²SCAN single point, 5 runs (64 atoms, spin-polarised): from 28 s (3×3×3 k-mesh) to 2.9 min (6×6×6 k-mesh) on 16 vCPUs (AMD EPYC), summing to 6.8 min.", "r²SCAN relaxation in a fixed cell, 4 runs (64 atoms, 3×3×3 k-mesh, spin-polarised): from 30 s (3 steps) to 64 s (4 steps) on 16 vCPUs (AMD EPYC), summing to 3.2 min.", "r²SCAN single point (64 atoms, 3×3×3 k-mesh, spin-polarised): 3.3 min on 16 vCPUs (AMD EPYC).", "Together these used 3.6 vCPU-hours.", "Its runs, timed or not, include those on the perfect crystal, but not any shared ones behind its elements' energies and its competing phases."]}}